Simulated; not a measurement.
{"formula": "Ba2GaTiSe5", "space_group": "Cmc2_1", "property": "relaxed structure and formation energy", "method": {"name": "r²SCAN+rVV10", "program": "dft"}, "notes": ["A learned potential took the relaxation's first steps, and DFT finished it. No distortion of lower symmetry was looked for, except any that an order of spins or orbitals brings, so the crystal may be unstable against one.", "The hull is built from a list of measured and predicted phases of these elements, in the same method. Most of those were relaxed by a learned potential and then loosely by DFT, which in a few left the potential's cell as it was.", "In our tests the cohesive energies of 22 transition metals missed by 0.4 eV per atom on average, and a compound carries its elements' errors in proportion.", "A label such as Ba1 counts that element's sites, in the structure's order.", "The formation energy is relative to bcc Ba, α-Ga, ω-Ti (lower in r²SCAN+rVV10 than its usual form) and trigonal Se.", "Our list of phases has no other structure of this formula, so none was compared.", "Without a U, the gap in r²SCAN+rVV10 of a compound with moments on an open d shell can be several times too narrow.", "r²SCAN+rVV10 can choose the wrong magnetic order, or give one to a crystal that really has none."], "caution": "Some of these results are doubtful; see the notes after them.", "structure": {"cell": {"a": 4.115, "b": 18.418, "c": 12.987}, "sites": [["Ba", "4a", 0, 0.1229, 0], ["Ba", "4a", 0, 0.1341, 0.3788], ["Ga", "4a", 0, 0.4381, 0.2563], ["Ti", "4a", 0, 0.2104, 0.6682], ["Se", "4a", 0, 0.054, 0.6502], ["Se", "4a", 0, 0.2957, 0.0424], ["Se", "4a", 0, 0.3104, 0.3091], ["Se", "4a", 0, 0.3442, 0.6861], ["Se", "4a", 0, 0.5012, 0.4137]], "relaxed_in": "r²SCAN+rVV10", "before_relaxation": {"source": "a calculated one from the Alexandria database", "space_group": "Cmc2_1", "cell": {"a": 4.166, "b": 18.802, "c": 13.118}, "sites": [["Ba", "4a", 0, 0.1249, 0], ["Ba", "4a", 0, 0.1321, 0.3812], ["Ga", "4a", 0, 0.4356, 0.2555], ["Ti", "4a", 0, 0.2117, 0.6688], ["Se", "4a", 0, 0.0588, 0.6498], ["Se", "4a", 0, 0.296, 0.0446], ["Se", "4a", 0, 0.3083, 0.3081], ["Se", "4a", 0, 0.3434, 0.6875], ["Se", "4a", 0, 0.4987, 0.4137]]}}, "values": {"formation_energy_eV_per_atom": -1.66, "energy_above_hull_meV_per_atom": 27, "cohesive_energy_eV_per_atom": 4.54, "band_gap_eV": 0.47, "gap_is_direct": false, "least_direct_gap_eV": 0.8, "density_g_per_cm3": 5.31, "volume_Å3_per_atom": 27.34, "magnetic_order": "antiferromagnetic", "kind_of_order_is_decided_in_this_method": false, "net_moment_μB_per_formula_unit": 0.0, "dimensions_of_bonding": 3, "is_polar": true, "nearest_neighbours_Å": {"Ga–Se": 2.35, "Ti–Se": 2.48, "Ba–Se": 3.23}, "neighbours": {"Ba1": "8 Se at 3.23 to 3.80 Å", "Ba2": "8 Se (7 at 3.23 to 3.37 and 1 at 3.82 Å) [1 more Se at 4.56 Å]", "Ga": "4 Se (1 at 2.35, 1 at 2.45 and 2 at 2.48 Å) [GaSe₄ tetrahedron, angles 102 to 117°]", "Ti": "6 Se at 2.48 to 2.89 Å [TiSe₆ octahedron, uneven bonds, angles 80 to 103°]", "Se1": "2 Ga at 2.48 Å (112° apart), 1 Ti at 2.89 Å and 2 Ba at 3.80 and 3.82 Å", "Se2": "2 Ti at 2.63 Å (103° apart) and 3 Ba at 3.23 Å", "Se3": "1 Ga at 2.45 Å, 2 Ti at 2.78 Å and 3 Ba (1 at 3.37 and 2 at 3.45 Å)", "Se4": "1 Ti at 2.48 Å and 4 Ba (2 at 3.23 and 2 at 3.26 Å)", "Se5": "1 Ga at 2.35 Å and 4 Ba (2 at 3.23 and 2 at 3.27 Å)"}, "shortest_distances_of_other_pairs_Å": {"Ga–Ti": 3.61, "Ba–Ga": 3.94}, "lowest_mixture_of_other_formulas": [{"formula": "Ba2Ga2Se5", "space_group": "Pbca", "share_of_atoms": 0.464, "formation_energy_eV_per_atom": -1.531, "structure_is_by_analogy": true}, {"formula": "Ba2TiSe4", "space_group": "P2_1/m", "share_of_atoms": 0.402, "formation_energy_eV_per_atom": -1.971, "structure_is_from": "Alexandria"}, {"formula": "BaTi12Se16", "space_group": "P-1", "share_of_atoms": 0.123, "formation_energy_eV_per_atom": -1.453, "structure_is_by_analogy": true}, {"formula": "TiGa3", "space_group": "I4/mmm", "share_of_atoms": 0.011, "formation_energy_eV_per_atom": -0.421, "structure_is_from": "the Materials Project"}], "energy_above_that_mixture_meV_per_atom": 27}, "notes_on_the_results": {"notes": ["Through its 8 Se, Ba1 shares faces with 3 Ba, edges with 3 Ba, 2 Ga and 3 Ti, and corners with 4 Ba, 2 Ga and 3 Ti. Through its 8 Se, Ba2 shares faces with 3 Ba and 1 Ti, edges with 3 Ba and 2 Ti, and corners with 4 Ba, 5 Ga and 2 Ti. Through its 4 Se, Ga shares edges with 2 Ba and 2 Ti, and corners with 7 Ba and 2 Ga (Ga–Se–Ga 112°). Through its 6 Se, Ti shares a face with 1 Ba, edges with 5 Ba, 2 Ga and 2 Ti, and corners with 5 Ba.", "The magnetic order is undecided, since the lowest states are too close to rank with confidence.", "The band gap is indirect, from a point near k = (0.29, 1, 0.44) to Γ. The least direct gap lies at a point near k = (0.3, 0.83, 0.33). Here k is in the reciprocal axes of the conventional cell."], "on_the_method": {"known_error": "On compounds with a large volume per atom in our tests, it missed measured formation enthalpies by 0.06 eV per atom and volumes by 1.7% on average. Its competing phases and elements may have used any of our builds. Put on one zero, their energies agreed within 0.13 meV per atom in nine of ten, but about one magnetic run in fifty ended in another state."}}, "run_times": {"relaxation_and_ground_state": ["The learned potential PET-MAD, first guess at the structure, which DFT may not use (18 atoms): 10 s on 4 vCPUs (Intel Xeon).", "r²SCAN+rVV10 single point (18 atoms, 20 k-points, spin-polarised): 45 s on 4 vCPUs (AMD EPYC).", "r²SCAN+rVV10 single point, 14 runs: from 12 s (18 atoms, 81 k-points, light settings) to 3.2 min (72 atoms, 32 k-points, spin-polarised, light settings) on 16 vCPUs (AMD EPYC), summing to 10 min.", "r²SCAN+rVV10 relaxation (18 atoms, 81 k-points, spin-polarised, 7 steps): 76 s on 16 vCPUs (AMD EPYC).", "r²SCAN+rVV10 single point with band energies, 2 runs (18 atoms, 80 k-points, spin-polarised): 58 s (bands at 30 k-points) and 2.2 min (bands at 89 k-points) on 16 vCPUs (AMD EPYC).", "Together these used 4.0 vCPU-hours."]}}